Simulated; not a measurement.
{"fragment": "H2", "formula": "H2", "covered_by": "Cl*, 8 in the cell, or 8.2 a nm²", "face": "CsCl-type RuSi(110)", "about": "Part of a network of reactions for the thermal atomic layer deposition of RuSi on itself. The slab was cut from the crystal at rev-vdW-DF2's lattice (a = 2.931 Å), and is 6.3 Å thick, with its lowest 50% of atoms held and Ru and Si outermost. In rev-vdW-DF2 it had the lowest surface energy of 8 endings of 5 low-index faces that aren't polar, each in its smallest cell, at chemical potentials midway between those of the film's equilibria with its two neighbouring solids. In rev-vdW-DF2's tests of this slab with Cl, CO and an adatom, a finer k-mesh than the energies' moved an energy of adsorption by up to 0.03 eV (1.5%), a wider cell (where the site was the same) by 0.02 eV (1.1%), and more held layers by 0.04 eV (2.2%), where the percentages are of those energies' mean size. The film is taken to be this form of the crystal, though it may grow in another, or be amorphous.", "method": "Plane-wave PAW DFT in our DFT code. rev-vdW-DF2 made the structures and vibrations, from starts that learned potentials proposed, and r²SCAN+rVV10, optB88-vdW and RPBE are single points on those structures. optB88-vdW is close kin to rev-vdW-DF2, so their agreement shows little. RPBE has no dispersion, so it binds large fragments too weakly, to the slab and to each other. A star marks what is adsorbed. Energies are electronic, with no zero-point energy unless they say so. PET-MAD ran with D3 dispersion. The slab is Ru32Si32, with its lowest 32 atoms held, in a cell of 0.97 nm² by 25 Å, with a dipole correction. Its k-mesh is 2×2 shifted for structures and 3×3 for energies, which are extrapolated from a Gaussian smearing of 0.2 eV. Each energy had a search for lower electronic states. rev-vdW-DF2's also tested for a magnet, and the other methods have spin only where it found one. In a bond or a structure the slab's atoms are marked (s) and the layer's (l), and z is from the slab's highest atom under the layer alone. Atoms count as bonded within 1.22 times the sum of their covalent radii plus 0.1 Å, and hollows of different stacking aren't told apart. Wavenumbers are with the slab held still, so by the reduced mass the stretch of a bond to one of its atoms is too low, by up to about half where that atom is much the lighter. The layer is held still too, so the stretch of a heavy atom's bond to one of its light atoms can be several times too low. The layer's copies are spectators, and whatever the equation names is added to them. Every structure has that same count, which stay whole on the slab but are arranged anew, and its energy is taken against the layer alone, as its own search arranged it, which needn't be the lowest way. What is added can squeeze the spectators into the rest of a small cell, which can cost more than on a wide face at this coverage. Only a metal atom that is added, bare or in a complex, may bond to spectators, and not if one of its ligands is their like. Any other bond to one counts as another species, and so as another step. Whether such a layer would form, or last at a process's temperature, isn't tested here.", "the_layer_alone_in_rev-vdW-DF2": {"copies_by_their_bonds": {"Cl to 1 Ru": 2, "Cl to 2 Ru and 1 Si": 2, "Cl to 1 Ru and 1 Si": 2, "Cl to 1 Si": 2}}, "known_errors": ["Against 9 binding energies of H, O and small molecules on Ru, Rh and Ir, derived from measurements, the mean absolute error was 0.33 eV (29% of the mean size) in rev-vdW-DF2, 0.49 (43%) in r²SCAN+rVV10, 0.33 (29%) in optB88-vdW and 0.29 (25%) in RPBE. In rev-vdW-DF2, all of them were too strong. RPBE's error is mostly that of NH₃ and two alkanes, which it binds too weakly or not at all. In rev-vdW-DF2, 7 differences between them of over 0.2 eV (0.61 on average) were 25% off, and 100% had the right sign. So rev-vdW-DF2 missed our pass mark (0.2 eV and 25%, with differences under 50% off and 85% right in sign). Trends between faces are barely tested. No measured case had a halogen, a precursor or a large ligand, or was on Mo or a compound.", "That check is of clean faces. Among spectators only two values were checked, water's binding among O on Ru and CO's barrier to burning among O on Rh (with 0.44 of a layer, against the measured 0.5), and the mean absolute error was 0.18 eV (20% of the mean size) in rev-vdW-DF2, 0.33 (37%) in r²SCAN+rVV10, 0.18 (21%) in optB88-vdW and 0.27 (30%) in RPBE. These are too few for a pass.", "A lower arrangement may exist. A fragment that is no step's reactant has seldom had such a start.", "Of 161 random states and tops on covered faces, a search twice as long from another seed found one lower by over 0.1 eV for 29 (18%), by 1.12 eV at most, and only a higher one for 25. It found one for 1 of the 2 that had none.", "In 14 random cases with no spin in the narrower cells, VASP's r²SCAN+rVV10 gave the saddles' heights over their two ends within 0.008 eV of this program's on average (1.0% of their mean size), and 0.04 eV at worst."], "search": "The learned potential PET-MAD relaxed 112 starts, and then 64 changes to the lowest. The starts brought the free molecule down onto the layer or into a hole in it, or took its poses from the clean face, so a lower form may lie behind a barrier. Some were set aside, as it left the surface (11 starts). Another learned potential relaxed the lowest again. DFT relaxed 6 of the proposed structures.", "reaction": "H2(g) → H2*", "its_energy_eV": {"covered": {"rev-vdW-DF2": -0.23, "r²SCAN+rVV10": -0.16, "optB88-vdW": -0.25, "RPBE": 0.05, "range": "0.30 eV, 174% of their mean size (0.09 eV without RPBE)", "signs": "differ, but only by RPBE's"}, "clean": {"rev-vdW-DF2": -0.35, "r²SCAN+rVV10": -0.48, "optB88-vdW": -0.26, "RPBE": -0.13}}, "rise_from_the_clean_face_eV": {"rev-vdW-DF2": 0.12, "r²SCAN+rVV10": 0.32, "optB88-vdW": 0.01, "RPBE": 0.18, "range": "0.31 eV, 197% of their mean size (0.31 eV without RPBE)", "signs": "too near zero to tell"}, "in_rev-vdW-DF2": {"bonded": "H to 1 Ru (×2)", "bonded_on_the_clean_face": "H to 1 Ru (×2)", "bonds_to_the_slab_Å": {"H1–Ru(s)": [1.79], "H2–Ru(s)": [1.78]}, "own_bonds_Å": {"H1–H2": 0.86}, "bader_charge_e": 0.06, "bader_charges_e": {"H1": 0.04, "H2": 0.02}, "work_function_eV": {"the_layer_alone": 6.13, "with_it": 6.05}, "wavenumbers_cm-1": "146 480 493 933 1491 2886", "to_the_nearest_spectators_Å": ["H1–Cl(l) 2.57", "H2–Cl(l) 2.71", "H2–Cl(l) 2.73"], "structure_Å": "H1 0.00 0.00 1.15; H2 0.48 0.71 1.21; Ru(s) 0.32 0.47 -0.55; Cl(l) -1.46 -2.04 1.69; Cl(l) -0.44 3.10 2.09; Cl(l) 3.06 0.63 2.09"}, "run_times": ["a search for a fragment's layers with the learned potential PET-MAD (80 atoms): 1,948 s on 16 vCPUs (AMD EPYC).", "anneals by molecular dynamics, and relaxations with a learned potential, and not DFT (72 atoms): 99 s on one shared H100.", "relaxations with a learned potential, and not DFT, 2 runs (72 to 74 atoms): 2 s each on one shared H100.", "rev-vdW-DF2 relaxation of a slab in our DFT code, 11 runs (72 to 74 atoms): 52 to 340 s each on 16 vCPUs (AMD EPYC, Intel Xeon).", "rev-vdW-DF2 single point on a slab in our DFT code, with a search for lower electronic states, 6 runs (72 to 74 atoms): 17 to 572 s each on 16 vCPUs (AMD EPYC, Intel Xeon).", "a search for a fragment's poses with the learned potential PET-MAD (66 atoms): 206 s on 16 vCPUs (AMD EPYC).", "a search for a fragment's poses among spectators with the learned potential PET-MAD (74 atoms): 552 s on 16 vCPUs (AMD EPYC).", "r²SCAN+rVV10 single point on a slab in our DFT code, with a search for lower electronic states, 4 runs (72 to 74 atoms): 116 to 398 s each on 16 vCPUs (AMD EPYC, Intel Xeon).", "optB88-vdW single point on a slab in our DFT code, with a search for lower electronic states, 4 runs (72 to 74 atoms): 31 to 45 s each on 16 vCPUs (AMD EPYC).", "RPBE single point on a slab in our DFT code, with a search for lower electronic states, 4 runs (72 to 74 atoms): 21 to 46 s each on 16 vCPUs (AMD EPYC, Intel Xeon).", "rev-vdW-DF2 force constants of an adsorbate by finite differences in our DFT code (74 atoms): 494 s on 16 vCPUs (Intel Xeon).", "rev-vdW-DF2 relaxation with a molecule's height held in our DFT code, with the learned potential PET-MAD choosing the steps, 2 runs (74 atoms): 95 to 197 s each on 16 vCPUs (AMD EPYC, Intel Xeon)."]}